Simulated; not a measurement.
{"formula": "C18H30CdN4O6S2", "space_group": "P-1", "property": "effective masses", "method": {"name": "r²SCAN+rVV10 without spin–orbit coupling or phonons, as the bare bands' conductivity masses, averaged over each edge's carriers at 300 K", "program": "The DFT code and BoltzTraP2 26.3.1"}, "notes": ["A carrier's mass is the harmonic mean over directions.", "The distance to the next band is the least at one k-point, among the states within 0.1 eV of the edge.", "A density-of-states mass gives the effective density of states at 300 K, and can lie under the conductivity mass where a band isn't parabolic.", "Values are capped at 50 mₑ. A heavier mass is only rough, and the interpolation's noise can make it far too light.", "Coordinates of k are in the reciprocal axes of the conventional cell.", "The remaining notes are on the crystal's structure and ground state.", "The gap in r²SCAN+rVV10 is typically 20 to 30% too narrow, by our tests."], "caution": "Some of these results are doubtful; see the notes after them.", "structure": {"cell": {"a": 8.255, "b": 8.385, "c": 8.432, "alpha": 88.03, "beta": 67.4, "gamma": 91.34}, "sites": [["N", "2i", 0.1271, 0.8856, 0.7283], ["N", "2i", 0.2277, 0.188, 0.8467], ["H", "2i", 0.0316, 0.6474, 0.7632], ["H", "2i", 0.0555, 0.9066, 0.6551], ["H", "2i", 0.0727, 0.3811, 0.8456], ["H", "2i", 0.1743, 0.3909, 0.9963], ["H", "2i", 0.1411, 0.5106, 0.4102], ["H", "2i", 0.1727, 0.1919, 0.6262], ["H", "2i", 0.2471, 0.6771, 0.6061], ["H", "2i", 0.2088, 0.6863, 0.8287], ["H", "2i", 0.2382, 0.2321, 0.3515], ["H", "2i", 0.301, 0.4319, 0.7747], ["H", "2i", 0.3324, 0.1629, 0.8781], ["H", "2i", 0.3518, 0.9493, 0.5058], ["H", "2i", 0.3863, 0.9296, 0.7009], ["H", "2i", 0.3998, 0.2158, 0.5846], ["H", "2i", 0.4825, 0.1742, 0.0874], ["Cd", "1a", 0, 0, 0], ["C", "2i", 0.1556, 0.714, 0.7314], ["C", "2i", 0.1923, 0.3577, 0.8672], ["C", "2i", 0.2486, 0.4855, 0.2917], ["C", "2i", 0.2771, 0.1508, 0.6653], ["C", "2i", 0.2971, 0.9736, 0.6426], ["C", "2i", 0.305, 0.3285, 0.2586], ["C", "2i", 0.3289, 0.6084, 0.173], ["C", "2i", 0.4422, 0.296, 0.1095], ["C", "2i", 0.4711, 0.5802, 0.0154], ["O", "2i", 0.1042, 0.7937, 0.3854], ["O", "2i", 0.1987, 0.8518, 0.0764], ["O", "2i", 0.4006, 0.9031, 0.218], ["S", "2i", 0.2513, 0.8056, 0.2195]], "relaxed_in": "r²SCAN+rVV10", "starting_structure": "a measured one from the Crystallography Open Database"}, "values": {"electron_mass_mₑ": 41, "electron_masses_by_direction_mₑ": {"at 3° from the normal to the bc plane": 20, "at 2° from c": "over 50", "at 2° from the normal to the ac plane": "over 50"}, "electron_density_of_states_mass_mₑ": 15, "effective_density_of_conduction_states_at_300_K_per_cm3": 1.4e+21, "conduction_bottom_at": "zone-boundary point k = (0, 0, 0.5)", "distance_to_the_next_conduction_band_eV": 0.86, "hole_mass_mₑ": 11, "hole_masses_by_direction_mₑ": {"at 2° from [10−1]": 4.0, "at 3° from the normal to the ac plane": 38, "at 3° from [101]": "over 50"}, "hole_density_of_states_mass_mₑ": 11, "effective_density_of_valence_states_at_300_K_per_cm3": 8.7e+20, "valence_top_at": "Γ", "distance_to_the_next_valence_band_eV": 0.39}, "ground_state": {"method": "r²SCAN+rVV10", "program": "dft", "energy_above_hull_meV_per_atom": 168, "magnetic_order": "none"}, "notes_on_the_results": {"notes": ["Electrons, whose edge lies at the zone-boundary point k = (0, 0, 0.5): 19.7 mₑ at 3° from the normal to the bc plane, 68 at 2° from c and 140 at 2° from the normal to the ac plane, with a harmonic mean of 41.2. Their density-of-states mass, with all bands and valleys, is 14.6 mₑ. At the edge's own wavevector, the next band lies 0.91 eV higher. Among the states within 0.1 eV of the edge, that vertical distance falls to about 0.86 eV.", "Holes, whose edge lies at Γ: 3.98 mₑ at 2° from [10−1], 38.3 at 3° from the normal to the ac plane and 330 at 3° from [101], with a harmonic mean of 10.7. Their density-of-states mass, with all bands and valleys, is 10.7 mₑ. At the edge's own wavevector, the next band lies 0.48 eV lower. Among the states within 0.1 eV of the edge, that vertical distance falls to about 0.39 eV.", "The remaining notes are on the crystal's structure and ground state.", "Its volume ends 5% smaller than in the measured structure from which it began. The calculation leaves out thermal and zero-point expansion."], "on_the_method": {"known_error": "We have no test on bands as narrow as its electrons' and holes', whose masses depend strongly on the functional, and whose real carriers often hop as small polarons."}}, "run_times": {"this_property": ["r²SCAN+rVV10 single point with band energies, 4 runs (61 atoms, 3×3×3 k-mesh): from 25 s (bands at 61 k-points) to 57 s (bands at 320 k-points) on 16 vCPUs (AMD EPYC), summing to 3.1 min.", "BoltzTraP2, band interpolation and Boltzmann transport (61 atoms, 3 bands, 320 irreducible k-points): 3 s on 4 vCPUs (AMD EPYC).", "Together these used 51 vCPU-minutes."]}}